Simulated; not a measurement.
{"formula": "C6H10HgO2", "space_group": "P2_1/c", "property": "orbital make-up of the electronic states", "method": {"name": "r²SCAN+rVV10, with Löwdin's projections of the states", "program": "our DFT code", "known_error": "In our tests on 61 crystals, our DFT code and VASP agreed within 0.05 eV on a centre and 1 point on a share nine times in ten, but another choice of orbitals often changes a share by 10 to 60% of itself, and typically moves a centre by 0.1 eV, or by 0.3 for an early metal's d and 0.7 for a metal's p."}, "notes": ["Our DFT code projects the states on free atoms' orbitals, made orthogonal by Löwdin's method, and our own script averages over energy, so counts and shares are approximate.", "A shell's centre is the mean energy of the middle 80% of its filled states, over all its element's atoms, and its marks are the means around their 10% and 90% points. Its count includes its share of the bonds, so a formally empty shell has one too.", "What a shell has below the lowest energy that is counted, as in the 2s bands of N, O and F, is left out, so its count can be short.", "Energies are from the valence-band top, and states are counted down to −12 eV, or −17 for Hg 5d. A shell may have gaps between its marks, so its centre is a mean and needn't be a level. Weight in a distant band can pull a mark far out, and the centre too.", "The shares of the highest filled and the lowest empty state are means over any states that are degenerate with them. Those within 0.3 eV can differ, since a flatter band nearby can outweigh that state.", "The rest of the states lies in shells that aren't named, such as most elements' outer s, or in no orbital, as between the atoms. Most metals' empty p shells aren't projected on, so their neighbours' counts and shares take in part of that weight.", "These states are calculated without spin–orbit coupling, which would split Hg 5d.", "The remaining notes are on the crystal's structure and ground state.", "In a crystal of molecules, the gap in r²SCAN+rVV10 was typically 35 to 45% narrower than by G₀W₀ in our tests."], "values": {"filled_shells": {"Hg 5d": {"electrons_per_atom": 9.8, "centre_eV": -5.54, "lower_mark_eV": -6.9, "upper_mark_eV": -4.2}, "H 1s": {"electrons_per_atom": 0.6, "centre_eV": -5.06, "lower_mark_eV": -7.7, "upper_mark_eV": -3.4}, "C 2p": {"electrons_per_atom": 2.9, "centre_eV": -4.84, "lower_mark_eV": -7.3, "upper_mark_eV": -1.5}, "O 2p": {"electrons_per_atom": 4.7, "centre_eV": -3.32, "lower_mark_eV": -6.9, "upper_mark_eV": -0.4}}, "shares_within_0.3_eV_of_the_valence_band_top_percent": {"O 2p": 61, "C 2p": 29, "Hg 5d": 3, "H 1s": 1, "the rest": 6}, "shares_within_0.3_eV_of_the_conduction_band_bottom_percent": {"C 2p": 46, "O 2p": 22, "H 1s": 7, "Hg 5d": 1, "the rest": 24}, "shares_of_the_highest_filled_state_percent": {"O 2p": 59, "C 2p": 31, "Hg 5d": 3, "H 1s": 1, "the rest": 6}, "shares_of_the_lowest_empty_state_percent": {"C 2p": 46, "O 2p": 21, "H 1s": 8, "Hg 5d": 1, "the rest": 24}}, "structure": {"cell": {"a": 8.73, "b": 8.93, "c": 9.352, "beta": 101.43}, "sites": [["Hg", "4e", 0.0944, 0.2094, 0.4129], ["H", "4e", 0.0362, 0.6241, 0.8109], ["H", "4e", 0.1719, 0.7604, 0.7633], ["H", "4e", 0.2125, 0.533, 0.0656], ["H", "4e", 0.2403, 0.5481, 0.4417], ["H", "4e", 0.26, 0.7281, 0.5283], ["H", "4e", 0.3474, 0.0483, 0.4624], ["H", "4e", 0.3825, 0.5781, 0.6006], ["H", "4e", 0.4379, 0.1781, 0.0476], ["H", "4e", 0.4237, 0.7006, 0.851], ["H", "4e", 0.5088, 0.6596, 0.2572], ["C", "4e", 0.0897, 0.6705, 0.7247], ["C", "4e", 0.1517, 0.5572, 0.6393], ["C", "4e", 0.2636, 0.6075, 0.5457], ["C", "4e", 0.2697, 0.0687, 0.5386], ["C", "4e", 0.344, 0.1516, 0.6691], ["C", "4e", 0.4686, 0.2375, 0.1513], ["O", "4e", 0.1162, 0.0768, 0.1419], ["O", "4e", 0.3087, 0.1318, 0.7891]], "relaxed_in": "r²SCAN+rVV10", "starting_structure": "a measured one from the Crystallography Open Database"}, "ground_state": {"method": "r²SCAN+rVV10", "program": "our DFT code", "energy_above_hull_meV_per_atom": 182, "magnetic_order": "none"}, "notes_on_the_results": {"notes": ["The remaining notes are on the crystal's structure and ground state.", "Its volume ends 7% smaller than in the measured structure from which it began. The calculation leaves out thermal and zero-point expansion."]}, "run_times": {"this_property": ["Our DFT code, r²SCAN+rVV10 single point with density of states (76 atoms, 3×3×3 k-mesh, 294-point k-mesh for the density of states): 4.2 min on 16 vCPUs (Intel Xeon)."]}}